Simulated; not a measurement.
{"formula": "Rb2U3PuO12", "space_group": "R-3m", "property": "magnetic ground state among collinear orders", "method": {"name": "r²SCAN+U (U = 1 eV on uranium and 1 eV on Pu)", "program": "dft", "known_error": "Our tests don't give its error for the magnetic order of a compound of Np or Pu, and it can choose the wrong order, or give one to a crystal that really has none."}, "notes": ["The moments are spins alone, and a site's is that within a sphere whose radius is about 0.4 of its atom's shortest bond.", "The values with spin–orbit coupling rest on a further run, with no atom moved and the spins started along c. All the others leave it out. A small change in an actinide's spin doesn't show that the coupling matters little.", "The moments on plutonium are the spins alone, without the orbital moment, which opposes the spin and is usually as large or larger. The real moments on plutonium, and their order, may be quite different, or they may vanish.", "In our tests on UO₂, CeO₂ and CeF₃, the gap in r²SCAN+U was about 1 to 3 eV too narrow (against the measured gaps in Chen and Kaltsoyannis, J. Phys. Chem. C 126, 11426, 2022; Lukens et al., Chemical Science, 2023; and Itoh et al., Journal of Luminescence, 2009).", "With spin–orbit coupling a gap in r²SCAN+U is usually too narrow, so it needn't be nearer the real one than the gap without."], "caution": "Some of these results are doubtful; see the notes after them.", "structure": {"cell": {"a": 7.997, "c": 19.267}, "sites": [["Rb", "6c", 0, 0, 0.3404], ["U", "9d", 0.5, 0, 0.5], ["Pu", "3a", 0, 0, 0], ["O", "18h", 0.1228, 0.8772, 0.1883], ["O", "18h", 0.1323, 0.8677, 0.9347]], "relaxed_in": "r²SCAN+U (U = 1 eV on uranium and 1 eV on Pu)", "starting_structure": "a calculated one from the Alexandria database"}, "values": {"magnetic_order": "ferromagnetic", "kind_of_order_is_decided_in_this_method": false, "net_moment_μB_per_formula_unit": 4.0, "magnetisation_T": 0.13, "site_moments_μB": {"Pu": 3.54}, "with_spin_orbit": {"sizes_of_spin_moments_μB": {"Pu": 3.35}, "net_spin_moment_μB_per_formula_unit": 3.82}, "without_it_on_the_same_k_points": {"sizes_of_spin_moments_μB": {"Pu": 3.54}, "net_spin_moment_μB_per_formula_unit": 4.0}, "list_of_orders": [{"order": "parallel spins", "energy_meV_per_magnetic_atom": 0}, {"order": "spins opposed in 1/3 of the Pu–Pu pairs at 7.91 Å", "energy_meV_per_magnetic_atom": 0.2}, {"order": "spins opposed in 2/3 of the Pu–Pu pairs at 7.91 Å", "energy_meV_per_magnetic_atom": 0.4}, {"order": "spins opposed in all of the Pu–Pu pairs at 7.91 Å", "energy_meV_per_magnetic_atom": 0.7}]}, "ground_state": {"method": "r²SCAN+U", "program": "dft", "energy_above_hull_meV_per_atom": 72}, "notes_on_the_results": {"notes": ["By their coarse meshes of k-points, the list's energies can be several meV off.", "The magnetic order is undecided, since the lowest states are too close to rank with confidence. One of them has opposed spins and no net moment, and the values are for another. The spins lie 7.9 Å or more apart and hardly couple, so they would be paramagnetic at all but the lowest temperatures.", "This is the lowest state found from four collinear starts. The list's distances and energies, per Pu, are from rougher runs with fewer k-points, on the structure relaxed from parallel spins. With the full k-points, and relaxed only where that promised a gain, the best other state lies 0.2 meV per Pu higher. In the rougher runs, an opposed order at +0.7 meV per Pu has a gap in r²SCAN+U that is 0.07 eV wider than parallel spins'.", "The electrons with a U may settle in several states, and this is the lowest that a search found in this cell."]}}